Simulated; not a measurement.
{"formula": "ThCu2", "space_group": "P6/mmm", "property": "phonon spectrum", "method": {"name": "harmonic phonons by finite displacements in r²SCAN", "program": "The DFT code for the forces and phonopy 4.13 for the interpolation, with our own scripts for the force constants and sums", "known_error": "In our tests on crystals that r²SCAN makes metals without moments, the entropy at 298 K was typically 2% from the measured one and at worst 13% too low (13 crystals), the highest optical frequency at Γ, without any longitudinal shift, typically 4% and at worst 14% (14), and the zone's boundary wasn't tested."}, "notes": ["The force constants are from frozen waves at 12 distinct wavevectors, on a superlattice that is at least 14 Å across.", "The electrons are smeared by 0.15 eV, which weakens any anomaly that comes from the Fermi surface.", "The sums over the modes are given whether or not the crystal survives to each temperature, and leave out anharmonicity, thermal expansion and the electrons' part.", "The k-points can move a metal's low modes far: in our tests a denser mesh raised one by half in one metal, and made a large imaginary one real in another.", "An instability that the Fermi surface causes between the calculated wavevectors could be missed, as could a weak one to a uniform strain.", "The Debye temperature is that of a Debye spectrum with the same mean frequency, and can lie far from the usual one, which rests on the sound waves.", "The dispersion's lines are in the reciprocal axes of the conventional cell, and run from Γ up to the wave that doubles the primitive cell. A point with * is interpolated, which is least sure for the lowest branches, and can make a real mode imaginary.", "The vibrations are calculated without spin–orbit coupling, which can shift them with such heavy atoms."], "caution": "The crystal's structure or ground state is in some doubt; see the notes after the results.", "values": {"has_imaginary_modes": false, "highest_frequency_cm-1": 207, "optical_frequencies_at_gamma_cm-1": [118, 118, 128, 136, 193, 193], "frequencies_at_zone_boundary_cm-1": {"L": [28, 75, 86, 98, 112, 116, 148, 182, 200], "M": [63, 64, 86, 96, 118, 127, 149, 184, 200], "A": [66, 66, 88, 99, 102, 102, 111, 192, 192]}, "dispersion_cm-1": {"(ζ, 0, 0)": {"ζ = 0": [0, 0, 0, 118, 118, 128, 136, 193, 193], "ζ = 1/8*": [18, 21, 43, 117, 122, 127, 134, 192, 194], "ζ = 1/4": [38, 40, 75, 112, 124, 131, 131, 189, 196], "ζ = 3/8*": [55, 56, 86, 103, 120, 128, 144, 186, 199], "ζ = 1/2": [63, 64, 86, 96, 118, 127, 149, 184, 200]}, "(ζ, ζ, 0)": {"ζ = 0": [0, 0, 0, 118, 118, 128, 136, 193, 193], "ζ = 1/6*": [43, 48, 80, 114, 123, 130, 132, 186, 198], "ζ = 1/4": [61, 68, 86, 116, 120, 127, 144, 175, 204], "ζ = 1/3*": [66, 80, 80, 119, 123, 123, 159, 159, 207], "ζ = 1/2": [63, 64, 86, 96, 118, 127, 149, 184, 200]}, "(0, 0, ζ)": {"ζ = 0": [0, 0, 0, 118, 118, 128, 136, 193, 193], "ζ = 1/8*": [22, 22, 39, 119, 119, 127, 130, 192, 192], "ζ = 1/4": [40, 40, 68, 116, 117, 117, 122, 191, 191], "ζ = 3/8*": [57, 57, 84, 103, 109, 109, 115, 191, 191], "ζ = 1/2": [66, 66, 88, 99, 102, 102, 111, 192, 192]}}, "density_of_states": {"bin_width_cm-1": 20, "percent_of_modes": [0, 3, 9, 12, 11, 25, 12, 6, 3, 14, 5]}, "mean_frequency_cm-1": 117, "mean_frequency_by_element_cm-1": {"Th": 76, "Cu": 138}, "debye_temperature_of_the_mean_frequency_K": 225, "widest_gap_cm-1": 7, "branch_groups": [{"branches": 3, "range_cm-1": [0, 89], "kinetic_energy_percent": {"Th": 83, "Cu": 17}}, {"branches": 6, "range_cm-1": [96, 207], "kinetic_energy_percent": {"Cu": 91}}], "zero_point_energy_meV_per_atom": 21.8, "vibrational_free_energy_meV_per_atom": {"50 K": 21, "100 K": 14, "200 K": -12, "298 K": -50, "600 K": -211, "1000 K": -485}, "vibrational_entropy_J_per_K_mol_atoms": {"50 K": 6.5, "100 K": 17.4, "200 K": 32.5, "298 K": 42.0, "600 K": 59.1, "1000 K": 71.8}, "isochoric_heat_capacity_J_per_K_mol_atoms": {"50 K": 11.4, "100 K": 19.4, "200 K": 23.3, "298 K": 24.2, "600 K": 24.8, "1000 K": 24.9}, "isochoric_specific_heat_at_298_K_J_per_g_K": 0.202, "mean_on_site_force_constant_N_per_m": {"Th": 89, "Cu": 79}, "rms_displacement_along_one_axis_at_298_K_Å": {"Th": 0.091, "Cu": 0.103}, "rms_displacement_along_one_axis_at_0_K_Å": {"Th": 0.033, "Cu": 0.047}, "rms_displacement_by_axis_at_298_K_Å": {"Th": {"c": 0.086, "perpendicular to c": 0.094}, "Cu": {"c": 0.127, "perpendicular to c": 0.089}}}, "structure": {"cell": {"a": 4.357, "c": 3.502}, "sites": [["Th", "1a", 0, 0, 0], ["Cu", "2d", "1/3", "2/3", 0.5]], "relaxed_in": "r²SCAN", "starting_structure": "a measured one from the Crystallography Open Database"}, "ground_state": {"method": "r²SCAN", "program": "dft", "energy_above_hull_meV_per_atom": 0, "magnetic_order": "none"}, "notes_on_the_results": {"notes": ["The zone's boundary is listed only where a wave doubles the cell. The softest mode there has 51% of its kinetic energy on Th and 49% on Cu. Cu moves furthest.", "The remaining notes are on the crystal's structure and ground state.", "Learned potentials relaxed some other structures of this formula and put them higher, and DFT didn't calculate them, so one may still be lower."]}, "run_times": {"this_property": ["r²SCAN single point (3 atoms, 3,072 k-points): 12 s on 4 vCPUs (Intel Xeon).", "r²SCAN single point, 26 runs: from 13 s (3 atoms, 3,072 k-points) to 4.0 min (12 atoms, 768 k-points) on 16 vCPUs, summing to 34 min.", "phonopy, phonon spectrum and thermal properties from given force constants (3 atoms): 2 s on 4 vCPUs (Intel Xeon).", "phonopy, phonon density of states from given force constants (3 atoms): 2 s on 4 vCPUs (Intel Xeon).", "phonopy, phonon dispersion from given force constants (3 atoms): 2 s on 4 vCPUs (Intel Xeon).", "Together these used 9.1 vCPU-hours."]}}